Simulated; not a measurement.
{"formula": "Na3CeSn2S6", "space_group": "C2/m", "property": "magnetic ground state among collinear orders", "method": {"name": "r²SCAN", "program": "dft", "known_error": "On compounds of Ce, Yb and the actinides in our tests, it told rightly whether a magnet has a net moment or is an antiferromagnet in 29 of 41, and gave moments to 30 of 43 that have no magnetic order. Its competing phases and elements may have used any of our builds. Put on one zero, their energies agreed within 0.13 meV per atom in nine of ten, but about one magnetic run in fifty ended in another state."}, "notes": ["The moments are spins alone, and a site's is that within a sphere whose radius is about 0.4 of its atom's shortest bond.", "The values with spin–orbit coupling rest on a further run, with no atom moved and the spins started along c. All the others leave it out.", "The polarisation is averaged over about 0.1 eV.", "r²SCAN leaves the 4f electron of trivalent Ce at the Fermi level, which can make an insulator a metal. A partly filled 4f shell has several states in r²SCAN, and a calculation can end in one that is up to 0.1 eV per atom above the lowest.", "The moment on Ce is the spin alone, without the orbital moment, which opposes the spin and is usually larger."], "caution": "Some of these results are doubtful; see the notes after them.", "values": {"magnetic_order": "ferromagnetic", "kind_of_order_is_decided_in_this_method": false, "net_moment_μB_per_formula_unit": 0.7, "magnetisation_T": 0.029, "site_moments_μB": {"Ce": 0.4, "Sn": 0.04}, "spin_polarisation_at_fermi_level_percent": 9, "with_spin_orbit": {"sizes_of_spin_moments_μB": {"Ce": 0.36}, "net_spin_moment_μB_per_formula_unit": 0.68}, "without_it_on_the_same_k_points": {"sizes_of_spin_moments_μB": {"Ce": 0.4}, "net_spin_moment_μB_per_formula_unit": 0.73}, "list_of_orders": [{"order": "parallel spins", "energy_meV_per_magnetic_atom": 0}, {"order": "spins opposed in 1/4 of the Ce–Ce pairs at 6.98 Å", "energy_meV_per_magnetic_atom": 3.1}, {"order": "spins opposed in 3/4 of the Ce–Ce pairs at 6.98 Å", "energy_meV_per_magnetic_atom": 7.3}, {"order": "no moments", "energy_meV_per_magnetic_atom": 9.8}]}, "structure": {"cell": {"a": 6.986, "b": 12.094, "c": 6.982, "beta": 109.44}, "sites": [["Na", "2a", 0, 0, 0], ["Na", "4g", 0, 0.3292, 0], ["Ce", "2d", 0, 0.5, 0.5], ["Sn", "4h", 0, 0.166, 0.5], ["S", "4i", 0.2455, 0, 0.7295], ["S", "8j", 0.2416, 0.3345, 0.7291]], "relaxed_in": "r²SCAN", "starting_structure": "a calculated one from the Alexandria database"}, "ground_state": {"method": "r²SCAN", "program": "dft", "energy_above_hull_meV_per_atom": 69}, "notes_on_the_results": {"notes": ["By their coarse meshes of k-points, the list's energies can be several meV off.", "The magnetic order is undecided, since the lowest states are too close to rank with confidence. One of them has opposed spins and no net moment, and the values are for another. DFT often gives a metal weak moments that the real one lacks, so this one's may not be real.", "This is the lowest state found from eight collinear starts. The list's distances and energies, per Ce, are from rougher runs with fewer k-points, on the structure relaxed from parallel spins. With the full k-points, and relaxed only where that promised a gain, the best other state lies 1.3 meV per Ce higher. The list leaves out further states, from +11.3 up.", "The majority spin has a gap of 0.17 eV, with the Fermi level within 0.05 eV of its lower edge."]}}